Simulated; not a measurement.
{"formula": "LaPdZnSi2", "space_group": "I-4m2", "property": "orbital make-up of the electronic states", "method": {"name": "r²SCAN, with Löwdin's projections of the states", "program": "our DFT code", "known_error": "In our tests on 61 crystals, our DFT code and VASP agreed within 0.05 eV on a centre and 1 point on a share nine times in ten, but another choice of orbitals often changes a share by 10 to 60% of itself, and typically moves a centre by 0.1 eV, or by 0.3 for an early metal's d and 0.7 for a metal's p."}, "notes": ["Our DFT code projects the states on free atoms' orbitals, made orthogonal by Löwdin's method, and our own script averages over energy, so counts and shares are approximate.", "A shell's centre is the mean energy of the middle 80% of its filled states, over all its element's atoms, and its marks are the means around their 10% and 90% points. Its count includes its share of the bonds, so a formally empty shell has one too.", "In our tests against measurement (in arXiv:1505.05245 and arXiv:2007.11150), r²SCAN put the d states of Zn and Cd 1.6 to 3.2 eV too high.", "Energies are from the Fermi level, and states are counted down to −12 eV, or −17 for La 5d, Zn 3d and Si 3p. A shell may have gaps between its marks, so its centre is a mean and needn't be a level. Weight in a distant band can pull a mark far out, and the centre too.", "Densities of states are of both spins, and are converged to about 5%, except beside narrow peaks and in dips. Those at the Fermi level are averaged over about 0.1 eV, so beside a steep edge they take in its tail.", "The rest of the states lies in shells that aren't named, such as most elements' outer s, or in no orbital, as between the atoms. Most metals' empty p shells aren't projected on, so their neighbours' counts and shares take in part of that weight.", "The d shell of La is wide enough to take in part of the neighbours' states, so its weight in the filled states and at the Fermi level can be too high.", "The f shell of La is empty in the free atom, so its count is mixed in from other states, and its weight in the filled states and at the Fermi level depends much on the projection."], "structure": {"cell": {"a": 4.205, "c": 10.301}, "sites": [["La", "2a", 0, 0, 0], ["Pd", "2c", 0, 0.5, 0.25], ["Zn", "2d", 0, 0.5, 0.75], ["Si", "4e", 0, 0, 0.383]], "relaxed_in": "r²SCAN", "starting_structure": "a calculated one, made by putting other elements into a structure from the Materials Project or the Crystallography Open Database and relaxing it with the learned potential PET-OMat"}, "values": {"filled_shells": {"La 5d": {"electrons_per_atom": 2.4, "centre_eV": -2.78, "lower_mark_eV": -8.2, "upper_mark_eV": -0.5}, "La 4f": {"electrons_per_atom": 0.2, "centre_eV": -2.06, "lower_mark_eV": -5.9, "upper_mark_eV": -0.3}, "Pd 4d": {"electrons_per_atom": 9.3, "centre_eV": -3.69, "lower_mark_eV": -5.1, "upper_mark_eV": -1.8}, "Zn 3d": {"electrons_per_atom": 9.9, "centre_eV": -7.79, "lower_mark_eV": -8.2, "upper_mark_eV": -7.3}, "Si 3p": {"electrons_per_atom": 3.1, "centre_eV": -3.33, "lower_mark_eV": -7.1, "upper_mark_eV": -0.9}}, "states_at_the_fermi_level_per_eV_per_atom": 0.24, "mean_states_per_eV_per_atom_in_ranges_from_the_fermi_level": {"−1.5 to 0 eV": 0.47, "−0.3 to 0 eV": 0.28, "0 to 0.3 eV": 0.22, "0 to 1.5 eV": 0.3}, "shares_at_the_fermi_level_percent": {"Si 3p": 36, "La 5d": 32, "Pd 4d": 13, "La 4f": 5, "Zn 3d": 1, "the rest": 12}, "states_at_the_fermi_level_per_eV_per_atom_of_its_element": {"La 5d": 0.39, "La 4f": 0.064, "Pd 4d": 0.16, "Zn 3d": 0.011, "Si 3p": 0.22}}, "ground_state": {"method": "r²SCAN", "program": "our DFT code", "energy_above_hull_meV_per_atom": 0, "magnetic_order": "none"}, "notes_on_the_results": {"notes": ["Within 1.5 eV of the Fermi level the density of states, per eV and atom and averaged over about 0.1 eV, is highest (0.98) at −1.45 eV. It stays above half of that from −1.83 to −1.02 eV, which reaches beyond those 1.5 eV. Within 1.5 eV of the Fermi level it is lowest (0.16) at +0.45 eV."]}, "run_times": {"this_property": ["Our DFT code, r²SCAN single point with density of states (5 atoms, 9×9×9 k-mesh, 17×17×17 k-mesh for the density of states): 44 s on 4 vCPUs (AMD EPYC)."]}}